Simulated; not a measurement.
{"formula": "Ag3Br2Cl", "space_group": "P3m1", "property": "band gap", "method": {"name": "HSE06, without phonons or spin–orbit coupling, but for the values that name the coupling", "program": "dft", "known_error": "In our tests on 80 compounds of Cu or Ag, HSE06 missed the measured gap by 0.35 eV on average, and was usually too narrow."}, "structure": {"cell": {"a": 4.319, "c": 10.555}, "sites": [["Ag", "1a", 0, 0, 0], ["Ag", "1b", "1/3", "2/3", 0.3479], ["Ag", "1c", "2/3", "1/3", 0.6556], ["Br", "1a", 0, 0, 0.7469], ["Br", "1b", "1/3", "2/3", 0.0925], ["Cl", "1c", "2/3", "1/3", 0.4125]], "relaxed_in": "r²SCAN+rVV10", "starting_structure": "a calculated one from the Alexandria database"}, "values": {"band_gap_eV": 2.41, "gap_type": "direct", "valence_top_at": "Γ", "conduction_bottom_at": "Γ", "least_direct_gap_eV": 2.41, "band_gap_with_spin_orbit_eV": 2.36}, "ground_state": {"method": "r²SCAN+rVV10", "program": "dft", "energy_above_hull_meV_per_atom": 84, "band_gap_eV": 1.41, "magnetic_order": "none"}, "notes_on_the_results": {"notes": ["The gap with spin–orbit coupling is HSE06's, less the 0.05 eV that the coupling takes from the gap in r²SCAN on this structure."]}, "run_times": {"this_property": ["HSE06 single point with band energies (6 atoms, 144 k-points, bands at 1 k-point): 14 s on 16 vCPUs (AMD EPYC).", "r²SCAN single point, 2 runs (6 atoms): 8 s (81 k-points) and 13 s (243 k-points) on 4 vCPUs (Intel Xeon).", "r²SCAN single point with band energies, 2 runs (6 atoms, 81 k-points): 4 s (bands at 4 k-points) and 17 s (bands at 57 k-points) on 4 vCPUs.", "r²SCAN+SOC single point with band energies (6 atoms, 81 k-points, with a search for the band edges over many further k-points): 12 s on 16 vCPUs (AMD EPYC).", "Together these used 9.7 vCPU-minutes.", "Of these, the runs added for a study of the band edges with spin–orbit coupling (methods run: r²SCAN, r²SCAN+SOC) used 6.0 vCPU-minutes.", "A calculation may also rest on runs that weren't added for it."]}}